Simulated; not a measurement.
{"series": "Hf0.5Zr0.5O2 with 2 Al on cation sites and 2 Ta on cation sites, in a cell of 32 formula units, as a (001) film", "what_changes": "the strain", "about": "These values are gathered from the members' own records, and the series may have further members that aren't given here. A pair of members is compared in the methods that have both. The methods disagree on it if two put it in opposite orders, each by more than any stated margin, and it's otherwise too close to tell if one is within that margin. Signs are counted likewise. A percentage is null where the mean size is within the margin. Agreement between methods doesn't show that they're right.", "quantities": [{"quantity": "the monoclinic (P2₁/c) phase's energy over that of the polar phase in the film's named orientation, in meV per formula unit", "methods_and_checks": ["DFT, from structures that the learned potential PET-MAD proposed. Each semilocal functional has its own relaxations, and any other method is a single point on those of r²SCAN+rVV10. A film is a bulk cell, strained from its own composition's stress-free polar phase. This phase takes its lowest orientation on that plane in r²SCAN+rVV10, while the polar one that it's set against isn't turned. The other methods mostly keep that orientation, which needn't be their lowest. The nearest checks against measurements follow, for r²SCAN+rVV10. The tetragonal phase's energy over the monoclinic's at 0 K, against the heats of that change in hot HfO2 and ZrO2: 28% too high on 2 values (mark 30%); the change is 98% off. This missed our marks. Whether the dopants with which one lab found a high remanent polarisation (Y, La, Sr, Ba, Nd, Sm and Er) favour polar over monoclinic HfO2, at 6.25%, more than those with a low one (Al, Ga, In, Mg, Co and Ni): 42 of 42 pairs go the right way. This met our marks. The order within either group wasn't tested. Which way HfO2's phases move with more Y, Sr, Ba, Mg or Ce, against experiment: 5 of 6 go the right way. This met our marks. The wrong one is Mg's."], "members": [{"member": "-2%", "r²SCAN+rVV10": -32.9, "r²SCAN": -46.0, "PBEsol": -49.1, "LDA": -39.0, "HSE06": -55.3}, {"member": "0%", "r²SCAN+rVV10": -23.2, "r²SCAN": -33.2, "PBEsol": -40.7, "LDA": -32.7, "HSE06": -43.4}, {"member": "2%", "note": "No value, as the polar phase distorted past our own limits for counting it as that phase, or changed its variant."}], "agreement": {"margin": 2.0, "all methods": {"on_each_member's_sign": {"agree": 2, "disagree": 0}, "on_each_pair's_order": {"agree": 1, "disagree": 0}}, "r²SCAN against r²SCAN+rVV10": {"on_each_member's_sign": {"agree": 2, "disagree": 0}, "on_each_pair's_order": {"agree": 1, "disagree": 0}, "mean_difference": -11.6, "mean_absolute_difference_as_percent_of_the_mean_size": 41.2, "mean_absolute_difference_in_changes_between_members_as_percent_of_their_mean_size": 32.0}, "PBEsol against r²SCAN+rVV10": {"on_each_member's_sign": {"agree": 2, "disagree": 0}, "on_each_pair's_order": {"agree": 1, "disagree": 0}, "mean_difference": -16.9, "mean_absolute_difference_as_percent_of_the_mean_size": 60.1, "mean_absolute_difference_in_changes_between_members_as_percent_of_their_mean_size": 13.4}, "LDA against r²SCAN+rVV10": {"on_each_member's_sign": {"agree": 2, "disagree": 0}, "on_each_pair's_order": {"agree": 1, "disagree": 0}, "mean_difference": -7.8, "mean_absolute_difference_as_percent_of_the_mean_size": 27.8, "mean_absolute_difference_in_changes_between_members_as_percent_of_their_mean_size": 35.1}, "HSE06 against r²SCAN+rVV10": {"on_each_member's_sign": {"agree": 2, "disagree": 0}, "on_each_pair's_order": {"agree": 1, "disagree": 0}, "mean_difference": -21.3, "mean_absolute_difference_as_percent_of_the_mean_size": 75.9, "mean_absolute_difference_in_changes_between_members_as_percent_of_their_mean_size": 22.7}}}, {"quantity": "the tetragonal (P4₂/nmc) phase's energy over that of the polar phase in the film's named orientation, in meV per formula unit", "methods_and_checks": ["DFT, from structures that the learned potential PET-MAD proposed. Each semilocal functional has its own relaxations, and any other method is a single point on those of r²SCAN+rVV10. A film is a bulk cell, strained from its own composition's stress-free polar phase. This phase takes its lowest orientation on that plane in r²SCAN+rVV10, while the polar one that it's set against isn't turned. The other methods mostly keep that orientation, which needn't be their lowest. The nearest checks against measurements follow, for r²SCAN+rVV10. The tetragonal phase's energy over the monoclinic's at 0 K, against the heats of that change in hot HfO2 and ZrO2: 28% too high on 2 values (mark 30%); the change is 98% off. This missed our marks. Whether the dopants with which one lab found a high remanent polarisation (Y, La, Sr, Ba, Nd, Sm and Er) favour polar over monoclinic HfO2, at 6.25%, more than those with a low one (Al, Ga, In, Mg, Co and Ni): 42 of 42 pairs go the right way. This met our marks. The order within either group wasn't tested. Which way HfO2's phases move with more Y, Sr, Ba, Mg or Ce, against experiment: 5 of 6 go the right way. This met our marks. The wrong one is Mg's."], "members": [{"member": "-2%", "note": "Its own record lists a doubt. The cell that is listed as tetragonal is so only on average. It has distorted with the cell's own period, and only 36% of the Hf and Zr that could have eight bonds keep them. An undistorted tetragonal phase would lie higher.", "r²SCAN+rVV10": 14.7, "r²SCAN": 10.7, "PBEsol": 12.9, "LDA": 12.7, "HSE06": 1.7}, {"member": "0%", "note": "Its own record lists a doubt. The cell that is listed as tetragonal is so only on average. It has distorted with the cell's own period, and only 61% of the Hf and Zr that could have eight bonds keep them. An undistorted tetragonal phase would lie higher.", "r²SCAN+rVV10": 20.1, "r²SCAN": 17.3, "PBEsol": 21.4, "LDA": 20.0, "HSE06": 15.8}, {"member": "2%", "note": "No value, as the polar phase distorted past our own limits for counting it as that phase, or changed its variant."}], "agreement": {"margin": 2.0, "all methods": {"on_each_member's_sign": {"agree": 1, "disagree": 0, "too_close_to_tell": 1}, "on_each_pair's_order": {"agree": 1, "disagree": 0}}, "r²SCAN against r²SCAN+rVV10": {"on_each_member's_sign": {"agree": 2, "disagree": 0}, "on_each_pair's_order": {"agree": 1, "disagree": 0}, "mean_difference": -3.4, "mean_absolute_difference_as_percent_of_the_mean_size": 19.5, "mean_absolute_difference_in_changes_between_members_as_percent_of_their_mean_size": 22.2}, "PBEsol against r²SCAN+rVV10": {"on_each_member's_sign": {"agree": 2, "disagree": 0}, "on_each_pair's_order": {"agree": 1, "disagree": 0}, "mean_difference": -0.25, "mean_absolute_difference_as_percent_of_the_mean_size": 8.9, "mean_absolute_difference_in_changes_between_members_as_percent_of_their_mean_size": 57.4}, "LDA against r²SCAN+rVV10": {"on_each_member's_sign": {"agree": 2, "disagree": 0}, "on_each_pair's_order": {"agree": 1, "disagree": 0}, "mean_difference": -1.05, "mean_absolute_difference_as_percent_of_the_mean_size": 6.0, "mean_absolute_difference_in_changes_between_members_as_percent_of_their_mean_size": 35.2}, "HSE06 against r²SCAN+rVV10": {"on_each_member's_sign": {"agree": 1, "disagree": 0, "too_close_to_tell": 1}, "on_each_pair's_order": {"agree": 1, "disagree": 0}, "mean_difference": -8.65, "mean_absolute_difference_as_percent_of_the_mean_size": 49.7, "mean_absolute_difference_in_changes_between_members_as_percent_of_their_mean_size": 161.1}}}, {"quantity": "the best-oriented polar phase's energy over that of the polar phase in the film's named orientation, in meV per formula unit", "methods_and_checks": ["DFT, from structures that the learned potential PET-MAD proposed. Each semilocal functional has its own relaxations, and any other method is a single point on those of r²SCAN+rVV10. A film is a bulk cell, strained from its own composition's stress-free polar phase. This phase takes its lowest orientation on that plane in r²SCAN+rVV10, while the polar one that it's set against isn't turned. The other methods mostly keep that orientation, which needn't be their lowest. The nearest checks against measurements follow, for r²SCAN+rVV10. The tetragonal phase's energy over the monoclinic's at 0 K, against the heats of that change in hot HfO2 and ZrO2: 28% too high on 2 values (mark 30%); the change is 98% off. This missed our marks. Whether the dopants with which one lab found a high remanent polarisation (Y, La, Sr, Ba, Nd, Sm and Er) favour polar over monoclinic HfO2, at 6.25%, more than those with a low one (Al, Ga, In, Mg, Co and Ni): 42 of 42 pairs go the right way. This met our marks. The order within either group wasn't tested. Which way HfO2's phases move with more Y, Sr, Ba, Mg or Ce, against experiment: 5 of 6 go the right way. This met our marks. The wrong one is Mg's."], "members": [{"member": "-2%", "r²SCAN+rVV10": -13.8, "r²SCAN": -10.8, "PBEsol": -14.6, "LDA": -17.9, "HSE06": -19.6}, {"member": "0%", "r²SCAN+rVV10": 0.0, "r²SCAN": 0.0, "PBEsol": 0.0, "LDA": 0.0, "HSE06": 0.0}, {"member": "2%", "note": "No value, as the polar phase distorted past our own limits for counting it as that phase, or changed its variant."}], "agreement": {"margin": 2.0, "all methods": {"on_each_member's_sign": {"agree": 1, "disagree": 0, "too_close_to_tell": 1}, "on_each_pair's_order": {"agree": 1, "disagree": 0}}, "r²SCAN against r²SCAN+rVV10": {"on_each_member's_sign": {"agree": 1, "disagree": 0, "too_close_to_tell": 1}, "on_each_pair's_order": {"agree": 1, "disagree": 0}, "mean_difference": 1.5, "mean_absolute_difference_as_percent_of_the_mean_size": 21.7, "mean_absolute_difference_in_changes_between_members_as_percent_of_their_mean_size": 21.7}, "PBEsol against r²SCAN+rVV10": {"on_each_member's_sign": {"agree": 1, "disagree": 0, "too_close_to_tell": 1}, "on_each_pair's_order": {"agree": 1, "disagree": 0}, "mean_difference": -0.4, "mean_absolute_difference_as_percent_of_the_mean_size": 5.8, "mean_absolute_difference_in_changes_between_members_as_percent_of_their_mean_size": 5.8}, "LDA against r²SCAN+rVV10": {"on_each_member's_sign": {"agree": 1, "disagree": 0, "too_close_to_tell": 1}, "on_each_pair's_order": {"agree": 1, "disagree": 0}, "mean_difference": -2.05, "mean_absolute_difference_as_percent_of_the_mean_size": 29.7, "mean_absolute_difference_in_changes_between_members_as_percent_of_their_mean_size": 29.7}, "HSE06 against r²SCAN+rVV10": {"on_each_member's_sign": {"agree": 1, "disagree": 0, "too_close_to_tell": 1}, "on_each_pair's_order": {"agree": 1, "disagree": 0}, "mean_difference": -2.9, "mean_absolute_difference_as_percent_of_the_mean_size": 42.0, "mean_absolute_difference_in_changes_between_members_as_percent_of_their_mean_size": 42.0}}}, {"quantity": "the polar phase's gap, in eV", "methods_and_checks": ["DFT, from structures that the learned potential PET-MAD proposed. Each semilocal functional has its own relaxations, and any other method is a single point on those of r²SCAN+rVV10. A film is a bulk cell, strained from its own composition's stress-free polar phase. The gap counts a defect's level. The nearest checks against measurements follow. The HSE06 gap, against a film of Hf0.5Zr0.5O2: 6% too high on 1 value (mark 10%). This met our marks."], "members": [{"member": "-2%", "r²SCAN+rVV10": 4.15, "r²SCAN": 4.17, "PBEsol": 3.65, "LDA": 3.64, "HSE06": 5.3}, {"member": "0%", "r²SCAN+rVV10": 4.21, "r²SCAN": 4.22, "PBEsol": 3.72, "LDA": 3.71, "HSE06": 5.36}, {"member": "2%", "note": "No value, as the polar phase distorted past our own limits for counting it as that phase, or changed its variant."}], "agreement": {"margin": 0.03, "all methods": {"on_each_member's_sign": {"agree": 2, "disagree": 0}, "on_each_pair's_order": {"agree": 1, "disagree": 0}}, "r²SCAN against r²SCAN+rVV10": {"on_each_member's_sign": {"agree": 2, "disagree": 0}, "on_each_pair's_order": {"agree": 1, "disagree": 0}, "mean_difference": 0.015, "mean_absolute_difference_as_percent_of_the_mean_size": 0.4, "mean_absolute_difference_in_changes_between_members_as_percent_of_their_mean_size": 16.7}, "PBEsol against r²SCAN+rVV10": {"on_each_member's_sign": {"agree": 2, "disagree": 0}, "on_each_pair's_order": {"agree": 1, "disagree": 0}, "mean_difference": -0.495, "mean_absolute_difference_as_percent_of_the_mean_size": 11.8, "mean_absolute_difference_in_changes_between_members_as_percent_of_their_mean_size": 16.7}, "LDA against r²SCAN+rVV10": {"on_each_member's_sign": {"agree": 2, "disagree": 0}, "on_each_pair's_order": {"agree": 1, "disagree": 0}, "mean_difference": -0.505, "mean_absolute_difference_as_percent_of_the_mean_size": 12.1, "mean_absolute_difference_in_changes_between_members_as_percent_of_their_mean_size": 16.7}, "HSE06 against r²SCAN+rVV10": {"on_each_member's_sign": {"agree": 2, "disagree": 0}, "on_each_pair's_order": {"agree": 1, "disagree": 0}, "mean_difference": 1.15, "mean_absolute_difference_as_percent_of_the_mean_size": 27.5, "mean_absolute_difference_in_changes_between_members_as_percent_of_their_mean_size": 0.0}}}, {"quantity": "the barrier to uniform reversal by the tetragonal structure, in meV per formula unit", "methods_and_checks": ["DFT, from structures that the learned potential PET-MAD proposed. Each semilocal functional has its own relaxations, and any other method is a single point on those of r²SCAN+rVV10. A film is a bulk cell, strained from its own composition's stress-free polar phase. A barrier is its top over the starting state, so it leaves out the larger climb from any lower structure on the way. Barriers have no measured values. The nearest checks against measurements follow, for r²SCAN+rVV10. The steepest slope of a uniform reversal's energy against its polarisation, on the route where it's least, against the coercive fields along c of (111) HfO2 films with Ce, Y or Zr: 7.7 times as large on 5 values (mark 50%). This missed our marks. Films switch by nuclei and moving walls."], "members": [{"member": "-2%", "r²SCAN+rVV10": 66.1, "r²SCAN": 63.4, "PBEsol": 62.2, "LDA": 58.9, "HSE06": 58.7}, {"member": "0%", "r²SCAN+rVV10": 41.7, "r²SCAN": 35.4, "PBEsol": 41.2, "LDA": 45.1, "HSE06": 34.4}, {"member": "2%", "note": "No value, as the polar phase distorted past our own limits for counting it as that phase, or changed its variant."}], "agreement": {"margin": 2.0, "all methods": {"on_each_member's_sign": {"agree": 2, "disagree": 0}, "on_each_pair's_order": {"agree": 1, "disagree": 0}}, "r²SCAN against r²SCAN+rVV10": {"on_each_member's_sign": {"agree": 2, "disagree": 0}, "on_each_pair's_order": {"agree": 1, "disagree": 0}, "mean_difference": -4.5, "mean_absolute_difference_as_percent_of_the_mean_size": 8.3, "mean_absolute_difference_in_changes_between_members_as_percent_of_their_mean_size": 14.8}, "PBEsol against r²SCAN+rVV10": {"on_each_member's_sign": {"agree": 2, "disagree": 0}, "on_each_pair's_order": {"agree": 1, "disagree": 0}, "mean_difference": -2.2, "mean_absolute_difference_as_percent_of_the_mean_size": 4.1, "mean_absolute_difference_in_changes_between_members_as_percent_of_their_mean_size": 13.9}, "LDA against r²SCAN+rVV10": {"on_each_member's_sign": {"agree": 2, "disagree": 0}, "on_each_pair's_order": {"agree": 1, "disagree": 0}, "mean_difference": -1.9, "mean_absolute_difference_as_percent_of_the_mean_size": 9.8, "mean_absolute_difference_in_changes_between_members_as_percent_of_their_mean_size": 43.4}, "HSE06 against r²SCAN+rVV10": {"on_each_member's_sign": {"agree": 2, "disagree": 0}, "on_each_pair's_order": {"agree": 1, "disagree": 0}, "mean_difference": -7.35, "mean_absolute_difference_as_percent_of_the_mean_size": 13.6, "mean_absolute_difference_in_changes_between_members_as_percent_of_their_mean_size": 0.4}}}, {"quantity": "the barrier to uniform reversal across the cation planes, in meV per formula unit", "methods_and_checks": ["DFT, from structures that the learned potential PET-MAD proposed. Each semilocal functional has its own relaxations, and any other method is a single point on those of r²SCAN+rVV10. A film is a bulk cell, strained from its own composition's stress-free polar phase. A barrier is its top over the starting state, so it leaves out the larger climb from any lower structure on the way. Barriers have no measured values. The nearest checks against measurements follow, for r²SCAN+rVV10. The steepest slope of a uniform reversal's energy against its polarisation, on the route where it's least, against the coercive fields along c of (111) HfO2 films with Ce, Y or Zr: 7.7 times as large on 5 values (mark 50%). This missed our marks. Films switch by nuclei and moving walls."], "members": [{"member": "-2%", "r²SCAN+rVV10": 126.7, "r²SCAN": 137.9, "PBEsol": 126.7, "LDA": 125.1, "HSE06": 150.9}, {"member": "0%", "r²SCAN+rVV10": 149.5, "r²SCAN": 166.3, "PBEsol": 149.7, "LDA": 143.0, "HSE06": 181.7}, {"member": "2%", "note": "No value, as the polar phase distorted past our own limits for counting it as that phase, or changed its variant."}], "agreement": {"margin": 2.0, "all methods": {"on_each_member's_sign": {"agree": 2, "disagree": 0}, "on_each_pair's_order": {"agree": 1, "disagree": 0}}, "r²SCAN against r²SCAN+rVV10": {"on_each_member's_sign": {"agree": 2, "disagree": 0}, "on_each_pair's_order": {"agree": 1, "disagree": 0}, "mean_difference": 14.0, "mean_absolute_difference_as_percent_of_the_mean_size": 10.1, "mean_absolute_difference_in_changes_between_members_as_percent_of_their_mean_size": 24.6}, "PBEsol against r²SCAN+rVV10": {"on_each_member's_sign": {"agree": 2, "disagree": 0}, "on_each_pair's_order": {"agree": 1, "disagree": 0}, "mean_difference": 0.1, "mean_absolute_difference_as_percent_of_the_mean_size": 0.1, "mean_absolute_difference_in_changes_between_members_as_percent_of_their_mean_size": 0.9}, "LDA against r²SCAN+rVV10": {"on_each_member's_sign": {"agree": 2, "disagree": 0}, "on_each_pair's_order": {"agree": 1, "disagree": 0}, "mean_difference": -4.05, "mean_absolute_difference_as_percent_of_the_mean_size": 2.9, "mean_absolute_difference_in_changes_between_members_as_percent_of_their_mean_size": 21.5}, "HSE06 against r²SCAN+rVV10": {"on_each_member's_sign": {"agree": 2, "disagree": 0}, "on_each_pair's_order": {"agree": 1, "disagree": 0}, "mean_difference": 28.2, "mean_absolute_difference_as_percent_of_the_mean_size": 20.4, "mean_absolute_difference_in_changes_between_members_as_percent_of_their_mean_size": 35.1}}}, {"quantity": "the barrier on the lowest free path found, in meV per formula unit", "methods_and_checks": ["DFT, from structures that the learned potential PET-MAD proposed. Each semilocal functional has its own relaxations, and any other method is a single point on those of r²SCAN+rVV10. A film is a bulk cell, strained from its own composition's stress-free polar phase. A barrier is its top over the starting state, so it leaves out the larger climb from any lower structure on the way. On a free path the rows of atoms needn't reverse in step, so its barrier depends on the cell's size. The main method is r²SCAN+rVV10. The other methods have only the saddle that is highest in the main one. Barriers have no measured values. The nearest checks against measurements follow, for r²SCAN+rVV10. The steepest slope of a uniform reversal's energy against its polarisation, on the route where it's least, against the coercive fields along c of (111) HfO2 films with Ce, Y or Zr: 7.7 times as large on 5 values (mark 50%). This missed our marks. Films switch by nuclei and moving walls."], "members": [{"member": "-2%", "note": "Its own record lists a doubt. In PET-MAD the free path passes through a structure 43 meV per formula unit below both polar states. The barrier that is given counts from the start, and the climb out of that structure is larger.", "r²SCAN+rVV10": 35.4, "r²SCAN": 37.0, "PBEsol": 34.5, "LDA": 35.6, "HSE06": 39.3}, {"member": "0%", "r²SCAN+rVV10": 31.6, "r²SCAN": 25.7, "PBEsol": 33.3, "LDA": 37.8, "HSE06": 25.6}, {"member": "2%", "note": "No value, as the polar phase distorted past our own limits for counting it as that phase, or changed its variant."}], "agreement": {"margin": 2.0, "all methods": {"on_each_member's_sign": {"agree": 2, "disagree": 0}, "on_each_pair's_order": {"agree": 0, "disagree": 1}}, "r²SCAN against r²SCAN+rVV10": {"on_each_member's_sign": {"agree": 2, "disagree": 0}, "on_each_pair's_order": {"agree": 1, "disagree": 0}, "mean_difference": -2.15, "mean_absolute_difference_as_percent_of_the_mean_size": 11.2, "mean_absolute_difference_in_changes_between_members_as_percent_of_their_mean_size": 197.4}, "PBEsol against r²SCAN+rVV10": {"on_each_member's_sign": {"agree": 2, "disagree": 0}, "on_each_pair's_order": {"agree": 0, "disagree": 0, "too_close_to_tell": 1}, "mean_difference": 0.4, "mean_absolute_difference_as_percent_of_the_mean_size": 3.9, "mean_absolute_difference_in_changes_between_members_as_percent_of_their_mean_size": 68.4}, "LDA against r²SCAN+rVV10": {"on_each_member's_sign": {"agree": 2, "disagree": 0}, "on_each_pair's_order": {"agree": 0, "disagree": 1}, "mean_difference": 3.2, "mean_absolute_difference_as_percent_of_the_mean_size": 9.6, "mean_absolute_difference_in_changes_between_members_as_percent_of_their_mean_size": 157.9}, "HSE06 against r²SCAN+rVV10": {"on_each_member's_sign": {"agree": 2, "disagree": 0}, "on_each_pair's_order": {"agree": 1, "disagree": 0}, "mean_difference": -1.05, "mean_absolute_difference_as_percent_of_the_mean_size": 14.8, "mean_absolute_difference_in_changes_between_members_as_percent_of_their_mean_size": 260.5}}}, {"quantity": "the polarisation that reverses by the tetragonal structure, in μC/cm²", "methods_and_checks": ["DFT, from structures that the learned potential PET-MAD proposed. Each semilocal functional has its own relaxations, and any other method is a single point on those of r²SCAN+rVV10. A film is a bulk cell, strained from its own composition's stress-free polar phase. The nearest checks against measurements follow, for r²SCAN+rVV10. The polarisation by the tetragonal route, against spontaneous ones inferred from Y-doped HfO2 films: 12% off on 3 values (mark 20%). This met our marks. That polarisation, against √3 times the remanent one of (111) HfO2 films with Ce, Y or Zr: 2.1 times as large on 5 values (mark 20%); the changes are 46% off; 2 of 2 go the right way. This missed our marks. A remanent value counts only the part of a film that is polar and switches."], "members": [{"member": "-2%", "r²SCAN+rVV10": 56.8, "r²SCAN": 54.8, "PBEsol": 57.2, "LDA": 59.0}, {"member": "0%", "r²SCAN+rVV10": 48.4, "r²SCAN": 45.2, "PBEsol": 49.2, "LDA": 52.4}, {"member": "2%", "note": "No value, as the polar phase distorted past our own limits for counting it as that phase, or changed its variant."}], "agreement": {"margin": 0.3, "all methods": {"on_each_member's_sign": {"agree": 2, "disagree": 0}, "on_each_pair's_order": {"agree": 1, "disagree": 0}}, "r²SCAN against r²SCAN+rVV10": {"on_each_member's_sign": {"agree": 2, "disagree": 0}, "on_each_pair's_order": {"agree": 1, "disagree": 0}, "mean_difference": -2.6, "mean_absolute_difference_as_percent_of_the_mean_size": 4.9, "mean_absolute_difference_in_changes_between_members_as_percent_of_their_mean_size": 14.3}, "PBEsol against r²SCAN+rVV10": {"on_each_member's_sign": {"agree": 2, "disagree": 0}, "on_each_pair's_order": {"agree": 1, "disagree": 0}, "mean_difference": 0.6, "mean_absolute_difference_as_percent_of_the_mean_size": 1.1, "mean_absolute_difference_in_changes_between_members_as_percent_of_their_mean_size": 4.8}, "LDA against r²SCAN+rVV10": {"on_each_member's_sign": {"agree": 2, "disagree": 0}, "on_each_pair's_order": {"agree": 1, "disagree": 0}, "mean_difference": 3.1, "mean_absolute_difference_as_percent_of_the_mean_size": 5.9, "mean_absolute_difference_in_changes_between_members_as_percent_of_their_mean_size": 21.4}}}, {"quantity": "the polarisation that reverses across the cation planes, in μC/cm²", "methods_and_checks": ["DFT, from structures that the learned potential PET-MAD proposed. Each semilocal functional has its own relaxations, and any other method is a single point on those of r²SCAN+rVV10. A film is a bulk cell, strained from its own composition's stress-free polar phase. The nearest checks against measurements follow, for r²SCAN+rVV10. The polarisation by the tetragonal route, against spontaneous ones inferred from Y-doped HfO2 films: 12% off on 3 values (mark 20%). This met our marks. That polarisation, against √3 times the remanent one of (111) HfO2 films with Ce, Y or Zr: 2.1 times as large on 5 values (mark 20%); the changes are 46% off; 2 of 2 go the right way. This missed our marks. A remanent value counts only the part of a film that is polar and switches."], "members": [{"member": "-2%", "r²SCAN+rVV10": 70.5, "r²SCAN": 71.8, "PBEsol": 70.4, "LDA": 70.8}, {"member": "0%", "r²SCAN+rVV10": 74.2, "r²SCAN": 76.6, "PBEsol": 73.6, "LDA": 72.5}, {"member": "2%", "note": "No value, as the polar phase distorted past our own limits for counting it as that phase, or changed its variant."}], "agreement": {"margin": 0.3, "all methods": {"on_each_member's_sign": {"agree": 2, "disagree": 0}, "on_each_pair's_order": {"agree": 1, "disagree": 0}}, "r²SCAN against r²SCAN+rVV10": {"on_each_member's_sign": {"agree": 2, "disagree": 0}, "on_each_pair's_order": {"agree": 1, "disagree": 0}, "mean_difference": 1.85, "mean_absolute_difference_as_percent_of_the_mean_size": 2.6, "mean_absolute_difference_in_changes_between_members_as_percent_of_their_mean_size": 29.7}, "PBEsol against r²SCAN+rVV10": {"on_each_member's_sign": {"agree": 2, "disagree": 0}, "on_each_pair's_order": {"agree": 1, "disagree": 0}, "mean_difference": -0.35, "mean_absolute_difference_as_percent_of_the_mean_size": 0.5, "mean_absolute_difference_in_changes_between_members_as_percent_of_their_mean_size": 13.5}, "LDA against r²SCAN+rVV10": {"on_each_member's_sign": {"agree": 2, "disagree": 0}, "on_each_pair's_order": {"agree": 1, "disagree": 0}, "mean_difference": -0.7, "mean_absolute_difference_as_percent_of_the_mean_size": 1.4, "mean_absolute_difference_in_changes_between_members_as_percent_of_their_mean_size": 54.1}}}]}